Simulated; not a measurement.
{"formula": "BaCaZnBi2", "space_group": "Cmc2_1", "property": "infrared spectrum", "method": {"name": "r²SCAN+rVV10, from the harmonic vibrations at Γ and the Born charges, with the response to a field in r²SCAN", "program": "dft", "known_error": "In our tests of r²SCAN on 200 measured infrared and Raman lines of 41 crystals, half of the frequencies were within 1.6% and nine in ten within 7%, soft ones worst, but no intensity was compared with a measurement."}, "notes": ["By symmetry, the optical modes are 5A2, seen in Raman spectra alone; and 9A1 + 4B1 + 9B2, seen in both Raman and infrared spectra.", "Only a few kinds of bond are examined in naming a mode's motion, so it may also stretch others.", "The lines are at their harmonic, transverse frequencies. Stability away from Γ wasn't calculated. Intensities are areas, averaged over directions and for a mole of the formula as it's written. A relative one has the largest as 100, and is null where symmetry forbids the line. Brackets give the direction of the field that is absorbed. Only the main shares of the kinetic energy are given.", "The remaining notes are on the crystal's structure and ground state.", "Without spin–orbit coupling, the gap in r²SCAN+rVV10 of a compound of Pb, Bi or Po can be far wider than the real one, as it is in PbTe and Bi₂Te₃.", "With spin–orbit coupling a gap in r²SCAN+rVV10 is usually too narrow, so it needn't be nearer the real one than the gap without."], "caution": "Some of these results are doubtful; see the notes after them.", "values": {"infrared_active_lines": 22, "strongest_line_cm-1": null}, "structure": {"cell": {"a": 4.746, "b": 18.498, "c": 7.447}, "sites": [["Ba", "4a", 0, 0.2022, 0], ["Ca", "4a", 0, 0.014, 0.284], ["Zn", "4a", 0, 0.4122, 0.1273], ["Bi", "4a", 0, 0.1582, 0.5231], ["Bi", "4a", 0, 0.4384, 0.5095]], "relaxed_in": "r²SCAN+rVV10", "starting_structure": "a calculated one from the Open Quantum Materials Database"}, "ground_state": {"method": "r²SCAN+rVV10", "program": "dft", "energy_above_hull_meV_per_atom": 0, "magnetic_order": "none"}, "notes_on_the_results": {"notes": ["In r²SCAN+rVV10 the gap is only 0.24 eV, under the 0.3 eV that we ask of an infrared spectrum. So the spectrum's numbers are only as calculated, and none but the number of lines counts as a value.", "The second strongest line, at 98 cm⁻¹, is 81% as strong as the strongest, so a small error could make them change places.", "The Born charges, as means over directions and each element's atoms, are 2.79 for Ba, 1.98 for Ca, 1.73 for Zn and −3.25 for Bi. A line's dipole needn't follow from the mean Born charges, since their principal values run from 2.05 to 4.05 for Ba, from 1.38 to 2.41 for Ca and from 1.35 to 2.19 for Zn.", "Spin–orbit coupling closes the gap in r²SCAN+rVV10, so these values, which leave it out, may be far off.", "The remaining notes are on the crystal's structure and ground state.", "Spin–orbit coupling takes the ground state's density of states at the Fermi level from 0.00 to 0.03 per eV per atom."]}, "run_times": {"this_property": ["r²SCAN+rVV10 finite-difference Γ-point phonons with their ground state (10 atoms, 144 k-points): 6.3 min on 16 vCPUs (Intel Xeon).", "r²SCAN DFPT permittivity and Born charges with their ground state (10 atoms, 144 k-points, 432-point k-mesh for the density and further k-points of its own for the field's response): 68 s on 16 vCPUs (AMD EPYC).", "Together these used 2.0 vCPU-hours."]}}